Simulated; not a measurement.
{"formula": "La2SF4", "space_group": "R-3m", "property": "spin–orbit splittings at the band edges", "method": {"name": "r²SCAN with spin–orbit coupling", "program": "dft", "known_error": "In our tests on 11 semiconductors with no atom heavier than tellurium, r²SCAN's split-off energies were typically 5% under the measured ones (in Carrier and Wei, arXiv:cond-mat/0403409), while its gaps are usually too narrow, and its spin splittings have had only one test against measurement (Sakano et al., arXiv:1205.3005)."}, "notes": ["The bands, and so the gap, were made self-consistent with spin–orbit coupling, with no atom moved.", "The crystal has an inversion, which with time reversal keeps every level twofold, so no band's spins are split.", "Coordinates of k are in the reciprocal axes of the conventional cell.", "The remaining notes are on the crystal's structure and ground state.", "The gap of a halide in r²SCAN is typically 25 to 35% too narrow, by our tests."], "structure": {"cell": {"a": 4.16, "c": 22.676}, "sites": [["La", "6c", 0, 0, 0.2455], ["S", "3a", 0, 0, 0], ["F", "6c", 0, 0, 0.1386], ["F", "6c", 0, 0, 0.429]], "relaxed_in": "r²SCAN", "starting_structure": "a calculated one, made by putting other elements into a structure from the Materials Project or the Crystallography Open Database and relaxing it with the learned potential PET-OMat"}, "values": {"r²SCAN_gap_without_the_coupling_eV": 3.9, "r²SCAN_gap_with_the_coupling_eV": 3.86, "valence_top_at": "zone-boundary point k = (0, 0, 1.5)", "conduction_bottom_at": "zone-boundary point k = (0, 0, 1.5)", "valence_spin_splitting_meV": 0, "valence_spin_splitting_coefficient_α_eV_Å": 0, "conduction_spin_splitting_meV": 0, "conduction_spin_splitting_coefficient_α_eV_Å": 0}, "ground_state": {"method": "r²SCAN", "program": "dft", "energy_above_hull_meV_per_atom": 0, "magnetic_order": "none"}, "notes_on_the_results": {"notes": ["Without the coupling, neither edge is a threefold level that lies clear of the other bands, so no split-off energy is given."]}, "run_times": {"this_property": ["r²SCAN+SOC single point with band energies (7 atoms, 100 k-points, with a search for the band edges over many further k-points): 7 s on 16 vCPUs (AMD EPYC)."]}}